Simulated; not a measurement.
{"series": "Monolayers of SnS's type, with Pb and X", "what_changes": "the element X", "about": "These values are gathered from the members' own records, and the series may have further members that aren't given here. A pair of members is compared in the methods that have both. The methods disagree on it if two put it in opposite orders, each by more than any stated margin, and it's otherwise too close to tell if one is within that margin. Signs are counted likewise. A percentage is null where the mean size is within the margin. Agreement between methods doesn't show that they're right.", "quantities": [{"quantity": "the size of the polarisation along x, in pC/m", "methods_and_checks": ["Plane-wave PAW DFT in VASP, for free-standing layers with static nuclei, each in its method's own structure. Any values in HSE06 or the RPA are instead single points on the r²SCAN+rVV10 structures. Each layer's type of structure is assumed, and it may never have been made in that form. The layer has two puckered planes, in a rectangular cell of 4 atoms. Its polar shift is the metals' along x (armchair), against the chalcogens that they face across the layer. The barrier is the top of the path over the polar form, with that form's lattice held. A free lattice could instead turn its polar axis by way of the form with the shift along the diagonal, which lies far lower. Polarisations, energies and gaps weren't checked against measurements. r²SCAN+rVV10's polar displacements are 21% off those measured in bulk crystals."], "members": [{"member": "PbS", "r²SCAN+rVV10": 0.0, "r²SCAN": 0.0, "PBEsol": 0.0, "LDA": 0.0}, {"member": "PbSe", "r²SCAN+rVV10": 0.0, "r²SCAN": 0.0, "PBEsol": 0.0, "LDA": 0.0}, {"member": "PbTe", "r²SCAN+rVV10": 0.0, "r²SCAN": 0.0, "PBEsol": 0.0, "LDA": 0.0}], "agreement": {"margin": 2.0, "all methods": {"on_each_member's_sign": {"agree": 0, "disagree": 0, "too_close_to_tell": 3}, "on_each_pair's_order": {"agree": 0, "disagree": 0, "too_close_to_tell": 3}}, "r²SCAN against r²SCAN+rVV10": {"on_each_member's_sign": {"agree": 0, "disagree": 0, "too_close_to_tell": 3}, "on_each_pair's_order": {"agree": 0, "disagree": 0, "too_close_to_tell": 3}, "mean_difference": 0.0, "mean_absolute_difference_as_percent_of_the_mean_size": null, "mean_absolute_difference_in_changes_between_members_as_percent_of_their_mean_size": null}, "PBEsol against r²SCAN+rVV10": {"on_each_member's_sign": {"agree": 0, "disagree": 0, "too_close_to_tell": 3}, "on_each_pair's_order": {"agree": 0, "disagree": 0, "too_close_to_tell": 3}, "mean_difference": 0.0, "mean_absolute_difference_as_percent_of_the_mean_size": null, "mean_absolute_difference_in_changes_between_members_as_percent_of_their_mean_size": null}, "LDA against r²SCAN+rVV10": {"on_each_member's_sign": {"agree": 0, "disagree": 0, "too_close_to_tell": 3}, "on_each_pair's_order": {"agree": 0, "disagree": 0, "too_close_to_tell": 3}, "mean_difference": 0.0, "mean_absolute_difference_as_percent_of_the_mean_size": null, "mean_absolute_difference_in_changes_between_members_as_percent_of_their_mean_size": null}}}, {"quantity": "the energy with no polar shift over the polar form's, on that form's lattice, in meV per cell", "methods_and_checks": ["Plane-wave PAW DFT in VASP, for free-standing layers with static nuclei, each in its method's own structure. Any values in HSE06 or the RPA are instead single points on the r²SCAN+rVV10 structures. Each layer's type of structure is assumed, and it may never have been made in that form. The layer has two puckered planes, in a rectangular cell of 4 atoms. Its polar shift is the metals' along x (armchair), against the chalcogens that they face across the layer. The barrier is the top of the path over the polar form, with that form's lattice held. A free lattice could instead turn its polar axis by way of the form with the shift along the diagonal, which lies far lower. Polarisations, energies and gaps weren't checked against measurements. r²SCAN+rVV10's polar displacements are 21% off those measured in bulk crystals."], "members": [{"member": "PbS", "r²SCAN+rVV10": 0.0, "r²SCAN": 0.0, "PBEsol": 0.0, "LDA": 0.0}, {"member": "PbSe", "r²SCAN+rVV10": 0.0, "r²SCAN": 0.0, "PBEsol": 0.0, "LDA": 0.0}, {"member": "PbTe", "r²SCAN+rVV10": 0.02, "r²SCAN": 0.0, "PBEsol": 0.0, "LDA": 0.0}], "agreement": {"margin": 0.5, "all methods": {"on_each_member's_sign": {"agree": 0, "disagree": 0, "too_close_to_tell": 3}, "on_each_pair's_order": {"agree": 0, "disagree": 0, "too_close_to_tell": 3}}, "r²SCAN against r²SCAN+rVV10": {"on_each_member's_sign": {"agree": 0, "disagree": 0, "too_close_to_tell": 3}, "on_each_pair's_order": {"agree": 0, "disagree": 0, "too_close_to_tell": 3}, "mean_difference": -0.00667, "mean_absolute_difference_as_percent_of_the_mean_size": null, "mean_absolute_difference_in_changes_between_members_as_percent_of_their_mean_size": null}, "PBEsol against r²SCAN+rVV10": {"on_each_member's_sign": {"agree": 0, "disagree": 0, "too_close_to_tell": 3}, "on_each_pair's_order": {"agree": 0, "disagree": 0, "too_close_to_tell": 3}, "mean_difference": -0.00667, "mean_absolute_difference_as_percent_of_the_mean_size": null, "mean_absolute_difference_in_changes_between_members_as_percent_of_their_mean_size": null}, "LDA against r²SCAN+rVV10": {"on_each_member's_sign": {"agree": 0, "disagree": 0, "too_close_to_tell": 3}, "on_each_pair's_order": {"agree": 0, "disagree": 0, "too_close_to_tell": 3}, "mean_difference": -0.00667, "mean_absolute_difference_as_percent_of_the_mean_size": null, "mean_absolute_difference_in_changes_between_members_as_percent_of_their_mean_size": null}}}, {"quantity": "the polar shift along x, in Å", "methods_and_checks": ["Plane-wave PAW DFT in VASP, for free-standing layers with static nuclei, each in its method's own structure. Any values in HSE06 or the RPA are instead single points on the r²SCAN+rVV10 structures. Each layer's type of structure is assumed, and it may never have been made in that form. The layer has two puckered planes, in a rectangular cell of 4 atoms. Its polar shift is the metals' along x (armchair), against the chalcogens that they face across the layer. The barrier is the top of the path over the polar form, with that form's lattice held. A free lattice could instead turn its polar axis by way of the form with the shift along the diagonal, which lies far lower. Polarisations, energies and gaps weren't checked against measurements. r²SCAN+rVV10's polar displacements are 21% off those measured in bulk crystals."], "members": [{"member": "PbS", "r²SCAN+rVV10": -0.001, "r²SCAN": 0.004, "PBEsol": -0.001, "LDA": 0.0}, {"member": "PbSe", "r²SCAN+rVV10": -0.001, "r²SCAN": -0.003, "PBEsol": 0.0, "LDA": 0.0}, {"member": "PbTe", "r²SCAN+rVV10": 0.002, "r²SCAN": 0.002, "PBEsol": 0.0, "LDA": 0.0}], "agreement": {"margin": 0.01, "all methods": {"on_each_member's_sign": {"agree": 0, "disagree": 0, "too_close_to_tell": 3}, "on_each_pair's_order": {"agree": 0, "disagree": 0, "too_close_to_tell": 3}}, "r²SCAN against r²SCAN+rVV10": {"on_each_member's_sign": {"agree": 0, "disagree": 0, "too_close_to_tell": 3}, "on_each_pair's_order": {"agree": 0, "disagree": 0, "too_close_to_tell": 3}, "mean_difference": 0.001, "mean_absolute_difference_as_percent_of_the_mean_size": null, "mean_absolute_difference_in_changes_between_members_as_percent_of_their_mean_size": null}, "PBEsol against r²SCAN+rVV10": {"on_each_member's_sign": {"agree": 0, "disagree": 0, "too_close_to_tell": 3}, "on_each_pair's_order": {"agree": 0, "disagree": 0, "too_close_to_tell": 3}, "mean_difference": -0.000333, "mean_absolute_difference_as_percent_of_the_mean_size": null, "mean_absolute_difference_in_changes_between_members_as_percent_of_their_mean_size": null}, "LDA against r²SCAN+rVV10": {"on_each_member's_sign": {"agree": 0, "disagree": 0, "too_close_to_tell": 3}, "on_each_pair's_order": {"agree": 0, "disagree": 0, "too_close_to_tell": 3}, "mean_difference": 0.0, "mean_absolute_difference_as_percent_of_the_mean_size": null, "mean_absolute_difference_in_changes_between_members_as_percent_of_their_mean_size": null}}}, {"quantity": "the gap, in eV", "methods_and_checks": ["Plane-wave PAW DFT in VASP, for free-standing layers with static nuclei, each in its method's own structure. Any values in HSE06 or the RPA are instead single points on the r²SCAN+rVV10 structures. Each layer's type of structure is assumed, and it may never have been made in that form. The layer has two puckered planes, in a rectangular cell of 4 atoms. Its polar shift is the metals' along x (armchair), against the chalcogens that they face across the layer. The barrier is the top of the path over the polar form, with that form's lattice held. A free lattice could instead turn its polar axis by way of the form with the shift along the diagonal, which lies far lower. Polarisations, energies and gaps weren't checked against measurements. r²SCAN+rVV10's polar displacements are 21% off those measured in bulk crystals."], "members": [{"member": "PbS", "r²SCAN+rVV10": 2.092, "r²SCAN": 2.115, "PBEsol": 1.535, "LDA": 1.473, "HSE06": 2.369}, {"member": "PbSe", "r²SCAN+rVV10": 1.656, "r²SCAN": 1.695, "PBEsol": 1.145, "LDA": 1.056, "HSE06": 1.859}, {"member": "PbTe", "r²SCAN+rVV10": 1.515, "r²SCAN": 1.549, "PBEsol": 1.149, "LDA": 1.069, "HSE06": 1.678}], "agreement": {"margin": 0.02, "all methods": {"on_each_member's_sign": {"agree": 3, "disagree": 0}, "on_each_pair's_order": {"agree": 2, "disagree": 0, "too_close_to_tell": 1}}, "r²SCAN against r²SCAN+rVV10": {"on_each_member's_sign": {"agree": 3, "disagree": 0}, "on_each_pair's_order": {"agree": 3, "disagree": 0}, "mean_difference": 0.032, "mean_absolute_difference_as_percent_of_the_mean_size": 1.8, "mean_absolute_difference_in_changes_between_members_as_percent_of_their_mean_size": 2.8}, "PBEsol against r²SCAN+rVV10": {"on_each_member's_sign": {"agree": 3, "disagree": 0}, "on_each_pair's_order": {"agree": 2, "disagree": 0, "too_close_to_tell": 1}, "mean_difference": -0.478, "mean_absolute_difference_as_percent_of_the_mean_size": 27.2, "mean_absolute_difference_in_changes_between_members_as_percent_of_their_mean_size": 33.1}, "LDA against r²SCAN+rVV10": {"on_each_member's_sign": {"agree": 3, "disagree": 0}, "on_each_pair's_order": {"agree": 2, "disagree": 0, "too_close_to_tell": 1}, "mean_difference": -0.555, "mean_absolute_difference_as_percent_of_the_mean_size": 31.6, "mean_absolute_difference_in_changes_between_members_as_percent_of_their_mean_size": 30.0}, "HSE06 against r²SCAN+rVV10": {"on_each_member's_sign": {"agree": 3, "disagree": 0}, "on_each_pair's_order": {"agree": 3, "disagree": 0}, "mean_difference": 0.214, "mean_absolute_difference_as_percent_of_the_mean_size": 12.2, "mean_absolute_difference_in_changes_between_members_as_percent_of_their_mean_size": 19.8}}}]}